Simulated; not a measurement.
{"formula": "AgBiCu2F8", "space_group": "I422", "property": "altermagnetism and spin splitting", "method": {"name": "r²SCAN+U (U = 3 eV on Cu)", "program": "dft", "known_error": "Its classing of a given order agreed with a second analysis for all 137 antiferromagnets in our tests, so it is as sure as the calculated order and structure."}, "notes": ["The values leave out spin–orbit coupling.", "The remaining notes are on the crystal's structure and ground state.", "In our tests on five chlorides and bromides, the gap in r²SCAN with a U was up to 1.5 eV too narrow. We have tested no fluoride, whose gap may be several eV too narrow.", "With spin–orbit coupling a gap in r²SCAN+U is usually too narrow, so it needn't be nearer the real one than the gap without.", "r²SCAN+U can choose the wrong magnetic order, or give one to a crystal that really has none.", "Where Cu is beyond divalent, the gap and the moments can be false: r²SCAN with a U gave both to LaCuO₃, whose films are paramagnetic metals (Wang et al., arXiv:2504.07369, 2025)."], "structure": {"cell": {"a": 5.541, "c": 10.499}, "sites": [["Ag", "2a", 0, 0, 0], ["Bi", "2b", 0, 0, 0.5], ["Cu", "4d", 0, 0.5, 0.25], ["F", "16k", 0.1632, 0.3134, 0.6253]], "relaxed_in": "r²SCAN+U (U = 3 eV on Cu)", "starting_structure": "a calculated one, made by putting other elements into a structure from the Materials Project or the Crystallography Open Database and relaxing it with the learned potential PET-OMat"}, "values": {"is_altermagnet": false, "largest_spin_moment_within_a_sphere_μB": 0.78, "best_other_order_less_best_altermagnet_meV_per_magnetic_atom": -1.3}, "ground_state": {"method": "r²SCAN+U", "program": "dft", "energy_above_hull_meV_per_atom": 5, "magnetic_order": "antiferromagnetic"}, "notes_on_the_results": {"notes": ["In the calculated order, spins are parallel out to 3.92 Å, and opposed in all of the Cu–Cu pairs at 5.25 Å and in none at 5.54 Å. The real crystal's pattern can be another.", "It isn't an altermagnet, since a translation takes one spin's atoms to the other's, which makes the two spins' bands the same at every k-point. Of the orders that were searched, the best altermagnet lies 1.3 meV per Cu higher. That compares the best order of each sort on the structure and k-points of the search's rougher runs, and so leaves out what each gains by relaxing."]}}